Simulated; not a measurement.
{"fragment": "Mo(C6H6)2", "formula": "MoC12H12", "covered_by": "NH*, 8 in the cell, or 4.6 a nm²", "abbreviations": {"C6H6": "benzene, C6H6"}, "face": "Mo(110)", "about": "Part of a network of reactions for the thermal atomic layer deposition of Mo on itself. The slab was cut from the crystal at rev-vdW-DF2's lattice (a = 3.149 Å), and is 6.7 Å thick, with its lowest 50% of atoms held. In rev-vdW-DF2's tests of this slab with Cl, CO and an adatom, a finer k-mesh than the energies' moved an energy of adsorption by up to 0.03 eV (1.5%), a wider cell (where the site was the same) by 0.02 eV (0.8%), and more held layers by 0.02 eV (0.9%), where the percentages are of those energies' mean size. ", "method": "Plane-wave PAW DFT in our DFT code. rev-vdW-DF2 made the structures and vibrations, from starts that learned potentials proposed, and r²SCAN+rVV10, optB88-vdW and RPBE are single points on those structures. optB88-vdW is close kin to rev-vdW-DF2, so their agreement shows little. RPBE has no dispersion, so it binds large fragments too weakly, to the slab and to each other. A star marks what is adsorbed. Energies are electronic, with no zero-point energy unless they say so. PET-MAD ran with D3 dispersion. The slab is Mo100, with its lowest 50 atoms held, in a cell of 1.75 nm² by 27.5 Å, with a dipole correction. Its k-mesh is 2×2 shifted for structures and 3×3 for energies, which are extrapolated from a Gaussian smearing of 0.2 eV. Each energy had a search for lower electronic states. rev-vdW-DF2's also tested for a magnet, and the other methods have spin only where it found one. In a bond or a structure the slab's atoms are marked (s) and the layer's (l), and z is from the slab's highest atom under the layer alone. Atoms count as bonded within 1.22 times the sum of their covalent radii plus 0.1 Å, and hollows of different stacking aren't told apart. Wavenumbers are with the slab held still, so by the reduced mass the stretch of a bond to one of its atoms is too low, by up to about half where that atom is much the lighter. The layer is held still too, so the stretch of a heavy atom's bond to one of its light atoms can be several times too low. The layer's copies are spectators, and whatever the equation names is added to them. Every structure has that same count, which stay whole on the slab but are arranged anew, and its energy is taken against the layer alone, as its own search arranged it, which needn't be the lowest way. What is added can squeeze the spectators into the rest of a small cell, which can cost more than on a wide face at this coverage. Only a metal atom that is added, bare or in a complex, may bond to spectators, and not if one of its ligands is their like. Any other bond to one counts as another species, and so as another step. Whether such a layer would form, or last at a process's temperature, isn't tested here.", "the_layer_alone_in_rev-vdW-DF2": {"copies_by_their_bonds": {"N to 3 Mo": 6, "N to 4 Mo": 2}}, "known_errors": ["Against 9 binding energies of H, O and small molecules on Ru, Rh and Ir, derived from measurements, the mean absolute error was 0.33 eV (29% of the mean size) in rev-vdW-DF2, 0.49 (43%) in r²SCAN+rVV10, 0.33 (29%) in optB88-vdW and 0.29 (25%) in RPBE. In rev-vdW-DF2, all of them were too strong. RPBE's error is mostly that of NH₃ and two alkanes, which it binds too weakly or not at all. In rev-vdW-DF2, 7 differences between them of over 0.2 eV (0.61 on average) were 25% off, and 100% had the right sign. So rev-vdW-DF2 missed our pass mark (0.2 eV and 25%, with differences under 50% off and 85% right in sign). Trends between faces are barely tested. No measured case had a halogen, a precursor or a large ligand, or was on Mo or a compound.", "In all 26 whole reactions that were checked against tabulated enthalpies (of metal halides, carbonyls and RuO₄), all four methods put the way from the gaseous precursor to the film too far uphill, by a mean 1.6 to 1.9 eV a molecule (47% to 57% of the mean size). Their spread doesn't show this error, and how it's shared among the steps is unknown.", "That check is of clean faces. Among spectators only two values were checked, water's binding among O on Ru and CO's barrier to burning among O on Rh (with 0.44 of a layer, against the measured 0.5), and the mean absolute error was 0.18 eV (20% of the mean size) in rev-vdW-DF2, 0.33 (37%) in r²SCAN+rVV10, 0.18 (21%) in optB88-vdW and 0.27 (30%) in RPBE. These are too few for a pass.", "A lower arrangement may exist. A fragment that is no step's reactant has seldom had such a start.", "Of 161 random states and tops on covered faces, a search twice as long from another seed found one lower by over 0.1 eV for 29 (18%), by 1.12 eV at most, and only a higher one for 25. It found one for 1 of the 2 that had none.", "In 14 random cases with no spin in the narrower cells, VASP's r²SCAN+rVV10 gave the saddles' heights over their two ends within 0.008 eV of this program's on average (1.0% of their mean size), and 0.04 eV at worst."], "search": "The learned potential PET-MAD relaxed 56 starts, and then 48 changes to the lowest. The starts brought the free molecule down onto the layer or into a hole in it, or took its poses from the clean face, so a lower form may lie behind a barrier. Another learned potential relaxed the lowest again. DFT relaxed 5 of the proposed structures.", "reaction": "Mo(C6H6)2(g) → Mo(C6H6)2*", "its_energy_eV": {"covered": {"rev-vdW-DF2": -1.43, "r²SCAN+rVV10": -1.61, "optB88-vdW": -1.29, "RPBE": 0.59, "range": "2.20 eV, 179% of their mean size (0.32 eV without RPBE)", "signs": "differ, but only by RPBE's"}, "clean": {"rev-vdW-DF2": -2.0, "r²SCAN+rVV10": -2.25, "optB88-vdW": -1.86, "RPBE": -0.15}}, "rise_from_the_clean_face_eV": {"rev-vdW-DF2": 0.57, "r²SCAN+rVV10": 0.64, "optB88-vdW": 0.57, "RPBE": 0.73, "range": "0.16 eV, 25% of their mean size (0.07 eV without RPBE)", "signs": "agree"}, "in_rev-vdW-DF2": {"bonded": "C to 1 Mo (×4); C to 2 Mo; C to 3 Mo", "bonded_on_the_clean_face": "C to 3 Mo; C to 1 Mo (×5)", "bonds_to_the_slab_Å": {"C2–Mo(s)": [2.26], "C4–Mo(s)": [2.57, 2.66], "C6–Mo(s)": [2.31], "C8–Mo(s)": [2.58], "C10–Mo(s)": [2.28], "C12–Mo(s)": [2.45, 2.54, 2.62]}, "own_bonds_Å": {"Mo1–C2": 2.27, "Mo1–C4": 2.37, "C2–C4": 1.46, "Mo1–C6": 2.29, "C4–C6": 1.47, "Mo1–C8": 2.36, "C6–C8": 1.47, "Mo1–C10": 2.29, "C8–C10": 1.45, "Mo1–C12": 2.53, "C2–C12": 1.49, "C10–C12": 1.49, "Mo1–C14": 2.24, "Mo1–C16": 2.26, "C14–C16": 1.42, "Mo1–C18": 2.24, "C16–C18": 1.43, "Mo1–C20": 2.26, "C18–C20": 1.43, "Mo1–C22": 2.26, "C20–C22": 1.42, "Mo1–C24": 2.24, "C14–C24": 1.43, "C22–C24": 1.43}, "bader_charge_e": -0.8, "bader_charges_e": {"Mo1": 1.11, "C2": -0.32, "C4": -0.23, "C6": -0.3, "C8": -0.22, "C10": -0.31, "C12": -0.3, "C14": -0.13, "C16": -0.12, "C18": -0.14, "C20": -0.13, "C22": -0.12, "C24": -0.14}, "work_function_eV": {"the_layer_alone": 3.69, "with_it": 3.49}, "wavenumbers_cm-1": "30 39 40 83 93 105 125 178 195 242 254 283 340 361 369 394 396 454 464 512 523 526 578 593 602 642 645 648 765 789 800 813 818 825 828 842 851 873 897 897 953 956 973 980 987 1014 1048 1075 1097 1108 1115 1205 1248 1299 1300 1303 1325 1340 1380 1404 1407 1427 1446 2776 3016 3056 3056 3060 3067 3068 3071 3076 3082 3088 3091", "to_the_nearest_spectators_Å": ["H9–N(l) 2.49", "H11–N(l) 3.05", "H3–N(l) 3.29"], "structure_Å": "Mo1 0.00 0.00 3.98; C2 -1.24 -0.68 2.21; H3 -2.20 -1.12 2.49; C4 -0.03 -1.50 2.14; H5 -0.10 -2.56 2.41; C6 1.28 -0.85 2.27; H7 2.15 -1.44 2.55; C8 1.37 0.61 2.16; H9 2.32 1.08 2.43; C10 0.17 1.42 2.19; H11 0.21 2.47 2.47; C12 -1.12 0.76 1.84; H13 -2.02 1.37 2.10; C14 0.76 -1.14 5.75; H15 1.38 -2.04 5.72; C16 1.38 0.14 5.77; H17 2.46 0.23 5.76; C18 0.57 1.32 5.70; H19 1.04 2.30 5.66; C20 -0.86 1.20 5.69; H21 -1.47 2.10 5.62; C22 -1.46 -0.08 5.70; H23 -2.55 -0.16 5.63; C24 -0.66 -1.26 5.71; H25 -1.13 -2.25 5.69; Mo(s) -1.29 -0.96 -0.03; Mo(s) 1.44 -1.03 -0.02; Mo(s) 0.48 1.59 -0.05; Mo(s) -2.25 1.61 -0.15; N(l) 4.46 0.70 1.21; N(l) 1.01 5.11 1.18; N(l) -4.96 -2.26 1.10"}, "run_times": ["a search for a fragment's layers with the learned potential PET-MAD (158 atoms): 1,638 s on 16 vCPUs (AMD EPYC).", "anneals by molecular dynamics, and relaxations with a learned potential, and not DFT (116 atoms): 90 s on one shared H100.", "relaxations with a learned potential, and not DFT, 2 runs (116 to 141 atoms): 1 to 2 s each on one shared H100.", "rev-vdW-DF2 relaxation of a slab in our DFT code, 9 runs (116 to 141 atoms): 128 to 2,788 s each on 16 vCPUs (AMD EPYC, Intel Xeon).", "rev-vdW-DF2 single point on a slab in our DFT code, with a search for lower electronic states, 2 runs (116 atoms): 69 to 354 s each on 16 vCPUs (AMD EPYC, Intel Xeon).", "a search for a fragment's poses with the learned potential PET-MAD (125 atoms): 539 s on 16 vCPUs (AMD EPYC).", "a search for a fragment's poses among spectators with the learned potential PET-MAD (141 atoms): 647 s on 16 vCPUs (AMD EPYC).", "a run of our DFT code that needed more memory, 2 runs (116 to 141 atoms): 207 to 274 s each on 16 vCPUs (AMD EPYC).", "rev-vdW-DF2 single point on a slab in our DFT code, with a search for lower electronic states, 2 runs (116 to 141 atoms): 306 to 814 s each on 32 vCPUs (AMD EPYC, Intel Xeon).", "r²SCAN+rVV10 single point on a slab in our DFT code, with a search for lower electronic states, 2 runs (116 to 141 atoms): 433 to 597 s each on 16 vCPUs (AMD EPYC, Intel Xeon).", "optB88-vdW single point on a slab in our DFT code, with a search for lower electronic states, 2 runs (116 to 141 atoms): 120 to 155 s each on 16 vCPUs (AMD EPYC).", "RPBE single point on a slab in our DFT code, with a search for lower electronic states, 2 runs (116 to 141 atoms): 95 to 214 s each on 16 vCPUs (AMD EPYC, Intel Xeon).", "rev-vdW-DF2 force constants of an adsorbate by finite differences in our DFT code, 5 runs (141 atoms): 1,540 to 7,010 s each on 16 vCPUs (AMD EPYC, Intel Xeon)."]}